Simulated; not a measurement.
{"formula": "C4H10N8O6Sr", "space_group": "P-1", "property": "effective masses", "method": {"name": "r²SCAN+rVV10 without spin–orbit coupling or phonons, as the bare bands' conductivity masses, averaged over each edge's carriers at 300 K", "program": "The DFT code and BoltzTraP2 26.3.1"}, "notes": ["A carrier's mass is the harmonic mean over directions.", "The distance to the next band is the least at one k-point, among the states within 0.1 eV of the edge.", "A density-of-states mass gives the effective density of states at 300 K, and can lie under the conductivity mass where a band isn't parabolic.", "Values are capped at 50 mₑ. A heavier mass is only rough, and the interpolation's noise can make it far too light.", "Coordinates of k are in the reciprocal axes of the conventional cell.", "The remaining notes are on the crystal's structure and ground state.", "The gap in r²SCAN+rVV10 is typically 20 to 30% too narrow, by our tests."], "caution": "Some of these results are doubtful; see the notes after them.", "structure": {"cell": {"a": 7.349, "b": 7.444, "c": 11.478, "alpha": 71.66, "beta": 85.15, "gamma": 65.03}, "sites": [["Sr", "2i", 0.1905, 0.2148, 0.4673], ["C", "2i", 0.0096, 0.6945, 0.0546], ["C", "2i", 0.1165, 0.2543, 0.7676], ["C", "2i", 0.4112, 0.4006, 0.9134], ["C", "2i", 0.4406, 0.667, 0.2547], ["O", "2i", -0.0102, 0.0837, 0.3549], ["O", "2i", 0.1761, 0.5532, 0.5079], ["O", "2i", 0.2303, 0.1657, 0.6965], ["O", "2i", 0.3185, 0.7585, 0.3223], ["O", "2i", 0.3857, 0.1502, 0.2781], ["O", "2i", 0.4384, 0.8261, 0.5132], ["N", "2i", 0.0428, 0.5609, 0.2561], ["N", "2i", 0.1177, 0.5342, 0.1447], ["N", "2i", 0.1402, 0.1657, 0.8973], ["N", "2i", 0.2814, 0.932, 0.0676], ["N", "2i", 0.2916, 0.9795, 0.9532], ["N", "2i", 0.311, 0.5566, 0.8188], ["N", "2i", 0.401, 0.5169, 0.7129], ["N", "2i", 0.4315, 0.7464, 0.1266], ["H", "2i", 0.0305, 0.7165, 0.9577], ["H", "2i", 0.1014, 0.81, 0.7142], ["H", "2i", 0.0975, -0.0099, 0.318], ["H", "2i", 0.2333, 0.6228, 0.4365], ["H", "2i", 0.2522, 0.5328, 0.5808], ["H", "2i", 0.3245, 0.2726, 0.2066], ["H", "2i", 0.412, 0.7938, 0.4415], ["H", "2i", 0.3779, 0.3849, 0.0085], ["H", "2i", 0.4184, 0.7235, 0.5862], ["H", "2i", 0.4786, 0.9366, 0.7381]], "relaxed_in": "r²SCAN+rVV10", "starting_structure": "a measured one from the Crystallography Open Database"}, "values": {"electron_mass_mₑ": 15, "electron_masses_by_direction_mₑ": {"at 2° from a": 5.8, "at 18° from the normal to the ac plane": 36, "normal to the ab plane": "over 50"}, "electron_density_of_states_mass_mₑ": 11, "effective_density_of_conduction_states_at_300_K_per_cm3": 8.8e+20, "conduction_bottom_at": "zone-boundary point k = (0.5, 0.5, 0.5)", "distance_to_the_next_conduction_band_eV": 0.08, "hole_mass_mₑ": 16, "hole_masses_by_direction_mₑ": {"at 20° from the normal to the ac plane": 6.8, "at 5° from a": 24, "normal to the ab plane": "over 50"}, "hole_density_of_states_mass_mₑ": 9.9, "effective_density_of_valence_states_at_300_K_per_cm3": 7.8e+20, "valence_top_at": "zone-boundary point k = (0, 0.5, 0)", "distance_to_the_next_valence_band_eV": 0.1}, "ground_state": {"method": "r²SCAN+rVV10", "program": "dft", "energy_above_hull_meV_per_atom": 248, "magnetic_order": "none"}, "notes_on_the_results": {"notes": ["Electrons, whose edge lies at the zone-boundary point k = (0.5, 0.5, 0.5): 5.78 mₑ at 2° from a, 35.6 at 18° from the normal to the ac plane and 580 normal to the ab plane, with a harmonic mean of 14.8. Their density-of-states mass, with all bands and valleys, is 10.7 mₑ. At the edge's own wavevector, the next band lies 0.34 eV higher. Among the states within 0.1 eV of the edge, that vertical distance falls to about 0.08 eV.", "Holes, whose edge lies at the zone-boundary point k = (0, 0.5, 0): 6.77 mₑ at 20° from the normal to the ac plane, 24.5 at 5° from a and 310 normal to the ab plane, with a harmonic mean of 15.6. Their density-of-states mass, with all bands and valleys, is 9.86 mₑ. At the edge's own wavevector, the next band lies 0.27 eV lower. Among the states within 0.1 eV of the edge, that vertical distance falls to about 0.10 eV."], "on_the_method": {"known_error": "We have no test on bands as narrow as its electrons' and holes', whose masses depend strongly on the functional, and whose real carriers often hop as small polarons."}}, "run_times": {"this_property": ["r²SCAN+rVV10 single point with band energies, 5 runs (58 atoms, 18 k-points): from 22 s (bands at 80 k-points) to 74 s (bands at 305 k-points) on 16 vCPUs (AMD EPYC), summing to 3.9 min.", "BoltzTraP2, band interpolation and Boltzmann transport (58 atoms, 5 bands, 407 irreducible k-points): 6 s on 4 vCPUs (AMD EPYC).", "Together these used 62 vCPU-minutes."]}}